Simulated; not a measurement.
{"formula": "CaF2", "space_group": "Pnma", "property": "vacancy", "of": {"defect": "Ca vacancy", "charge": 0}, "method": {"name": "r²SCAN supercell, relaxed in a fixed cell", "program": "dft", "known_error": "In 25 pure metals the vacancy's energy was 0.3 eV from the measured one on average and up to 1.1 eV off, and five vacancies other than O's in compounds with a gap were 0.2 to 1.1 eV too low; no alloy or metallic compound was checked, and of magnetic compounds only two oxides, whose O vacancies were 0.3 and 0.9 eV too high."}, "notes": ["It is in a supercell of 96 atoms that repeats every 11.6 Å.", "In the compound the chemical potential of Ca is at most its element's, and wherever it is lower, the vacancy costs less by as much.", "Only the neutral defect was calculated, though in a crystal with a gap a charged one may cost less.", "The remaining notes are on the crystal's structure and ground state.", "A real form can lie above another if it is made at high pressure or temperature. DFT can also misrank two forms, as r²SCAN puts rutile above anatase, and hcp Co above bcc.", "The gap of a halide in r²SCAN is typically 25 to 35% too narrow, by our tests."], "caution": "Some of these results are doubtful; see the notes after them.", "structure": {"cell": {"a": 5.927, "b": 3.563, "c": 6.972}, "sites": [["Ca", "4c", 0.2492, 0.25, 0.111], ["F", "4c", 0.3573, 0.25, 0.426], ["F", "4c", 0.479, 0.25, 0.8355]], "relaxed_in": "r²SCAN", "starting_structure": "a calculated one from the Materials Project"}, "values": {"formation_energy_with_its_atom_put_in_its_element_eV": 14.64, "the_same_with_no_atom_moved_eV": 15.31, "element_as": "fcc Ca (space group Fm-3m)", "change_of_net_moment_muB": 2.0}, "ground_state": {"method": "r²SCAN", "program": "dft", "energy_above_hull_meV_per_atom": 35, "magnetic_order": "none"}, "notes_on_the_results": {"notes": ["Relaxing moves the nearest atoms: 9 F by 0.05 to 0.31 Å outwards.", "The crystal's gap in r²SCAN is 8.73 eV, and the vacancy leaves 2.0 empty states about 0.1 eV above the valence band.", "Many real oxides, nitrides and halides trap a hole on one or two anions beside a cation's vacancy, and a functional without exact exchange tends to spread it. So such a vacancy's empty levels may lie much deeper in the gap, and nothing here shows that it is a shallow acceptor.", "A learned potential (PET-OMat) gave DFT its first guess, and found no other low minimum by pushing the atoms around this vacancy. From the undistorted crystal, DFT reached the same energy. Four further starting structures for DFT had a new bond between two of the vacancy's anions. Those gave no clearly lower form.", "The remaining notes are on the crystal's structure and ground state.", "The crystal lies 35 meV per atom above another structure of this formula, a measured one (COD 2300449) in space group Fm-3m."]}, "run_times": {"this_property": ["The learned potential PET-OMat, relaxations of a supercell with a vacancy (95 atoms, 1 defect position): 78 s on 16 vCPUs (AMD EPYC).", "r²SCAN relaxation in a fixed cell, 13 runs (4 k-points): from 17 s (96 atoms, 4 steps) to 2.3 min (95 atoms, spin-polarised, 6 steps) on 16 vCPUs, summing to 11 min.", "r²SCAN single point, 26 runs (95 atoms, spin-polarised): from 21 s to 97 s (both of those: 4 k-points) on 16 vCPUs, summing to 19 min.", "r²SCAN single point, 2 runs (12 atoms): 6 s (32 k-points) and 9 s (128 k-points) on 4 vCPUs (Intel Xeon).", "Together these used 8.4 vCPU-hours.", "Its runs, timed or not, include those on the perfect crystal, but not any shared ones behind its element's energy."]}}